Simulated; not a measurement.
{"material": "amorphous SiO₂/largely crystalline HfO₂ with an oxide layer of 75% B and 25% In", "family": "dipole layers between amorphous silica and largely crystalline hafnia", "design": {"dopant": "B", "codopant": "In", "share": 25}, "added_cations_1e14_per_cm2": {"B": 5.44, "In": 1.81}, "method": "Learned potentials made this structure. NEP89 quenched the two films, and PET-MAD relaxed them, and then, with every mass set to 25 u, melted the middle of the stack at 5000 K, held it at 3200 K for 4.5 ps, cooled it to 1400 K in 9 ps and then to 100 K, and relaxed it. r²SCAN at 500 eV (PAW, Γ point, dipole correction) then relaxed it for up to 12 steps, towards 0.12 eV/Å. Atoms tagged 0 stayed where the potentials put them, and those tagged 2 moved as one body. The undoped stacks' and crystalline oxides' values were calculated beforehand in the DFT code, with the same PAW files. A threshold shift is the vacuum step of a blank, which is the same stack with a layer of HfO₂, less this stack's.", "check_against_measurements": "This method missed its check: for six elements, differences between mean shifts were 0.32 V off, where 0.25 was allowed and predicting no change gives 0.44. That supports a large change's direction, and not its size. The other quantities are unchecked. No measured shift was compared for B. No measured shift was compared for In.", "limits": "There is no silicon channel, gate metal or fixed charge, and the layer was put at the interface by hand. The potentials have no explicit long-range electrostatics. PET-MAD's energies favour large dipoles more than r²SCAN's do, so it probably exaggerates differences between layers. The slab's free faces can set its gap. The melt's height is fixed by an assumed volume for each oxide, which the added thickness mostly repeats.", "note": "This is one small glass. Its step scatters from glass to glass by 0.6 to 1.2 V, depending on the layer, so only the mean of many is a prediction. A state's shares are as the DFT code divides it among the atoms, and another division would give other shares.", "zero_of_the_shifts": "The blank only adds HfO₂ to HfO₂, which should shift nothing, yet its vacuum step lies 0.26 ± 0.05 V from that of the stack with no layer, for an unknown cause. So the zero of these shifts is unsure by about that much, and those from the blank were mostly more negative than the measured ones. This layer's mean shift is negative from the blank and positive from the stack with no layer, so the calculation doesn't show which way it moves a threshold.", "threshold_shift_of_all_cells_V": {"mean": -0.153, "standard_error": 0.076, "cells": 126, "mean_from_the_stack_with_no_layer": 0.111}, "r2SCAN": {"vacuum_step_hafnia_less_silica_eV": -1.889, "slab_gap_eV": 3.898, "highest_filled_state_shares": {"Si": 0.0, "O": 0.93, "Hf": 0.07, "B": 0.0, "In": 0.0}, "lowest_empty_state_shares": {"Si": 0.0, "O": 0.51, "Hf": 0.24, "B": 0.02, "In": 0.22}, "threshold_shift_V": -0.513, "largest_force_left_eV_per_angstrom": 0.072, "dopants": {"B": {"effective_coordination_number": 3.12, "oxygen_bond_angstrom": 1.391, "share_of_its_oxygens_on_Si": 0.33, "share_of_its_oxygens_on_Hf": 0.61}, "In": {"effective_coordination_number": 4.82, "oxygen_bond_angstrom": 2.119, "share_of_its_oxygens_on_Si": 0.2, "share_of_its_oxygens_on_Hf": 0.9}}, "Si_O_Si_bridges": 42, "oxygens_on_one_Si": 12, "O_O_bonds": 0}, "structure_from_the_learned_potentials": {"cell_angstrom": [10.5, 10.5, 29.0], "elements": "Si O O O O O Si Si Si O O Si O O O O Si O Si O O Si Si O O O Si O O Si O O Si Si O Si O Si O O Si Si Si O O O O O Si O O O O O O O O O Si O O O Si O Si O Si O O O Si O Hf Hf Hf O O O O O O O O O O O O Hf Hf Hf O O Hf Hf Hf O Hf Hf O Hf Hf O O O O O Hf O O O Hf Hf O Hf O O O Hf O Hf O O O O O O O O Hf O O O O O O Hf Hf Hf O Hf O O O O B B O In O O O B O O O B B O O O O B O In", "tags": "11100010111010010101100000010100011110001100100101010010101101101001010122221122211221111112112221212121112211112111221221111222221221212221112211111111111111111111", "positions_angstrom": [[9.89, 6.254, 11.052], [9.201, 5.37, 9.886], [4.157, 0.512, 9.753], [1.648, 9.165, 5.718], [3.771, 7.743, 5.34], [7.476, 1.032, 5.981], [3.418, 2.383, 12.304], [8.667, 5.42, 8.394], [6.703, 10.025, 17.029], [2.205, 9.417, 10.866], [7.385, 2.153, 12.684], [5.131, 8.196, 6.127], [0.274, 9.233, 12.702], [7.151, 5.95, 8.274], [3.136, 3.356, 7.283], [4.085, 7.214, 12.694], [9.757, 3.975, 6.372], [6.112, 8.926, 18.106], [4.71, 3.02, 7.255], [4.898, 2.85, 11.838], [1.897, 4.442, 9.398], [0.182, 9.459, 6.334], [2.316, 7.725, 6.036], [6.136, 0.165, 8.003], [9.752, 8.157, 5.997], [8.655, 4.036, 7.56], [6.038, 0.501, 6.444], [10.491, 7.742, 10.66], [9.465, 2.635, 5.566], [1.917, 4.498, 11.03], [4.958, 1.707, 6.317], [1.26, 6.576, 5.617], [10.224, 6.617, 6.182], [3.616, 10.215, 11.074], [3.135, 2.952, 13.761], [6.474, 2.748, 11.481], [4.266, 6.882, 18.119], [5.891, 5.716, 7.285], [1.317, 1.88, 8.585], [0.708, 3.971, 7.089], [5.538, 1.194, 9.209], [7.87, 2.236, 14.203], [0.189, 0.71, 8.744], [9.818, 6.382, 7.753], [6.435, 5.498, 13.367], [0.458, 9.828, 7.91], [9.933, 0.17, 5.618], [6.633, 1.565, 10.35], [9.016, 1.282, 6.334], [2.176, 2.937, 11.397], [6.062, 6.858, 6.111], [10.493, 0.051, 10.256], [9.345, 1.273, 7.955], [4.539, 5.926, 8.177], [3.778, 7.444, 10.043], [2.402, 7.455, 7.646], [8.626, 6.303, 12.09], [9.585, 5.311, 5.444], [0.592, 9.238, 11.101], [3.123, 5.281, 11.79], [4.741, 8.423, 7.698], [3.367, 0.77, 12.27], [7.081, 5.707, 11.93], [5.104, 2.772, 8.8], [4.799, 7.643, 11.3], [5.697, 9.625, 5.621], [1.774, 3.389, 8.154], [0.591, 5.276, 11.576], [5.662, 4.224, 6.686], [8.266, 0.774, 14.75], [3.788, 7.325, 8.453], [6.196, 6.847, 11.125], [4.337, 4.582, 23.22], [7.838, 9.834, 23.238], [6.087, 1.917, 22.123], [7.837, 0.802, 21.846], [9.758, 9.822, 19.572], [5.899, 6.718, 16.181], [6.089, 8.54, 23.608], [4.338, 3.329, 21.635], [7.841, 8.584, 21.653], [0.793, 8.161, 17.318], [0.802, 2.373, 18.062], [6.085, 5.729, 23.653], [6.084, 0.483, 23.659], [5.867, 4.829, 19.674], [2.187, 5.761, 16.522], [2.746, 1.374, 18.151], [5.332, 2.78, 16.618], [0.337, 6.403, 16.17], [0.2, 7.7, 14.601], [4.337, 0.801, 21.838], [3.839, 6.806, 16.072], [0.614, 3.786, 19.548], [4.337, 9.836, 23.235], [0.837, 0.803, 21.839], [0.837, 4.583, 23.226], [7.546, 3.328, 19.398], [4.34, 8.581, 21.652], [4.004, 4.003, 19.799], [7.836, 4.582, 23.224], [2.871, 8.606, 16.266], [2.587, 0.486, 23.656], [6.175, 7.529, 20.018], [3.223, 2.258, 16.332], [4.453, 4.557, 15.987], [2.589, 7.172, 22.132], [9.584, 3.29, 23.599], [10.389, 5.805, 18.046], [3.084, 5.787, 14.186], [4.323, 8.512, 19.461], [9.697, 1.034, 18.358], [9.59, 8.542, 23.609], [8.002, 8.618, 19.398], [8.291, 2.256, 17.85], [0.579, 4.388, 15.175], [7.838, 6.057, 21.84], [9.586, 1.92, 22.127], [7.002, 4.255, 11.138], [9.589, 7.173, 22.134], [2.589, 5.73, 23.653], [2.502, 2.281, 20.0], [9.579, 2.178, 20.016], [4.403, 2.737, 18.392], [6.688, 4.324, 17.418], [2.588, 3.29, 23.591], [0.833, 3.33, 21.642], [9.588, 0.485, 23.66], [2.587, 1.919, 22.122], [7.837, 3.33, 21.638], [2.265, 4.851, 19.516], [9.587, 5.73, 23.654], [0.839, 6.055, 21.839], [8.163, 10.1, 17.822], [0.838, 8.58, 21.652], [6.192, 6.207, 18.192], [0.837, 9.837, 23.234], [6.088, 7.172, 22.132], [6.086, 3.288, 23.592], [2.632, 3.952, 15.316], [5.826, 0.843, 16.857], [2.602, 7.652, 20.015], [4.339, 6.055, 21.835], [2.587, 8.542, 23.606], [1.748, 9.1, 16.888], [8.06, 9.905, 14.766], [6.274, 2.065, 20.087], [6.922, 5.163, 15.266], [1.456, 10.396, 17.301], [9.202, 3.165, 14.33], [4.88, 9.253, 11.453], [9.337, 6.062, 18.956], [3.598, 10.23, 18.918], [8.147, 6.82, 18.294], [6.699, 2.974, 15.058], [10.14, 8.65, 13.792], [3.406, 6.054, 12.893], [8.855, 9.068, 14.079], [9.025, 5.314, 15.452], [9.608, 7.202, 19.958], [9.15, 4.792, 19.63], [9.736, 4.237, 14.956], [7.073, 9.39, 15.57], [0.806, 8.42, 19.47]]}, "structure_after_r2SCAN": {"cell_angstrom": [10.5, 10.5, 29.0], "elements": "Si O O O O O Si Si Si O O Si O O O O Si O Si O O Si Si O O O Si O O Si O O Si Si O Si O Si O O Si Si Si O O O O O Si O O O O O O O O O Si O O O Si O Si O Si O O O Si O Hf Hf Hf O O O O O O O O O O O O Hf Hf Hf O O Hf Hf Hf O Hf Hf O Hf Hf O O O O O Hf O O O Hf Hf O Hf O O O Hf O Hf O O O O O O O O Hf O O O O O O Hf Hf Hf O Hf O O O O B B O In O O O B O O O B B O O O O B O In", "tags": "11100010111010010101100000010100011110001100100101010010101101101001010122221122211221111112112221212121112211112111221221111222221221212221112211111111111111111111", "positions_angstrom": [[9.859, 6.271, 11.061], [9.192, 5.384, 9.889], [4.134, 0.519, 9.758], [1.648, 9.165, 5.718], [3.771, 7.743, 5.34], [7.476, 1.032, 5.981], [3.374, 2.434, 12.325], [8.667, 5.42, 8.394], [6.498, 10.164, 17.02], [2.172, 9.447, 10.937], [7.251, 2.201, 12.748], [5.131, 8.196, 6.127], [0.161, 9.306, 12.713], [7.151, 5.95, 8.274], [3.136, 3.356, 7.283], [4.056, 7.244, 12.697], [9.757, 3.975, 6.372], [5.915, 9.05, 18.09], [4.71, 3.02, 7.255], [4.828, 2.922, 11.812], [1.881, 4.442, 9.403], [0.182, 9.459, 6.334], [2.316, 7.725, 6.036], [6.136, 0.165, 8.003], [9.752, 8.157, 5.997], [8.655, 4.036, 7.56], [6.038, 0.501, 6.444], [10.471, 7.762, 10.699], [9.465, 2.635, 5.566], [1.876, 4.52, 11.031], [4.958, 1.707, 6.317], [1.26, 6.576, 5.617], [10.224, 6.617, 6.182], [3.588, 10.251, 11.097], [3.1, 3.018, 13.782], [6.409, 2.787, 11.492], [4.059, 7.053, 18.129], [5.891, 5.716, 7.285], [1.317, 1.88, 8.585], [0.708, 3.971, 7.089], [5.525, 1.194, 9.215], [7.737, 2.342, 14.262], [0.189, 0.71, 8.744], [9.818, 6.382, 7.753], [6.405, 5.53, 13.372], [0.458, 9.828, 7.91], [9.933, 0.17, 5.618], [6.59, 1.582, 10.384], [9.016, 1.282, 6.334], [2.116, 2.967, 11.432], [6.062, 6.858, 6.111], [10.477, 0.064, 10.254], [9.345, 1.273, 7.955], [4.539, 5.926, 8.177], [3.763, 7.472, 10.041], [2.402, 7.455, 7.646], [8.589, 6.323, 12.088], [9.585, 5.311, 5.444], [0.551, 9.267, 11.132], [3.069, 5.328, 11.784], [4.741, 8.423, 7.698], [3.358, 0.819, 12.289], [7.044, 5.735, 11.934], [5.104, 2.772, 8.8], [4.773, 7.674, 11.305], [5.697, 9.625, 5.621], [1.774, 3.389, 8.154], [0.549, 5.284, 11.584], [5.662, 4.224, 6.686], [8.169, 0.904, 14.849], [3.788, 7.325, 8.453], [6.168, 6.879, 11.13], [4.101, 4.809, 23.26], [7.601, 10.061, 23.278], [5.851, 2.144, 22.163], [7.601, 1.029, 21.886], [9.518, 10.037, 19.61], [5.709, 6.848, 16.182], [5.853, 8.767, 23.647], [4.102, 3.556, 21.675], [7.605, 8.81, 21.693], [0.604, 8.299, 17.338], [0.567, 2.532, 18.097], [5.849, 5.956, 23.692], [5.848, 0.71, 23.699], [5.646, 5.041, 19.714], [2.031, 5.867, 16.53], [2.524, 1.544, 18.172], [5.161, 2.916, 16.662], [0.174, 6.515, 16.207], [0.085, 7.794, 14.625], [4.101, 1.028, 21.878], [3.652, 6.932, 16.065], [0.406, 3.977, 19.579], [4.101, 10.063, 23.275], [0.601, 1.03, 21.879], [0.601, 4.81, 23.265], [7.313, 3.552, 19.459], [4.104, 8.808, 21.691], [3.8, 4.172, 19.816], [7.6, 4.808, 23.263], [2.68, 8.719, 16.262], [2.351, 0.713, 23.696], [5.95, 7.744, 20.053], [3.012, 2.398, 16.36], [4.296, 4.666, 15.963], [2.353, 7.399, 22.172], [9.348, 3.517, 23.638], [10.193, 5.967, 18.092], [2.928, 5.887, 14.166], [4.096, 8.691, 19.481], [9.431, 1.252, 18.409], [9.354, 8.769, 23.648], [7.771, 8.805, 19.418], [8.002, 2.439, 17.912], [0.432, 4.515, 15.165], [7.602, 6.284, 21.88], [9.35, 2.147, 22.167], [6.968, 4.281, 11.143], [9.353, 7.4, 22.173], [2.353, 5.957, 23.693], [2.27, 2.478, 20.032], [9.342, 2.398, 20.058], [4.177, 2.904, 18.409], [6.456, 4.493, 17.47], [2.352, 3.517, 23.631], [0.597, 3.557, 21.681], [9.352, 0.712, 23.7], [2.351, 2.146, 22.161], [7.601, 3.557, 21.678], [2.059, 5.028, 19.555], [9.351, 5.957, 23.693], [0.603, 6.282, 21.879], [7.929, 10.287, 17.851], [0.602, 8.807, 21.691], [5.982, 6.403, 18.212], [0.601, 10.064, 23.274], [5.852, 7.399, 22.171], [5.85, 3.515, 23.632], [2.483, 4.054, 15.282], [5.574, 0.949, 16.843], [2.368, 7.866, 20.04], [4.103, 6.282, 21.874], [2.351, 8.769, 23.645], [1.57, 9.227, 16.9], [7.954, 10.037, 14.821], [6.028, 2.288, 20.127], [6.748, 5.269, 15.314], [1.31, 10.519, 17.327], [9.063, 3.284, 14.35], [4.846, 9.282, 11.471], [9.132, 6.253, 18.994], [3.415, 10.425, 18.963], [7.945, 6.994, 18.326], [6.571, 3.08, 15.126], [10.037, 8.754, 13.823], [3.323, 6.114, 12.882], [8.772, 9.214, 14.146], [8.868, 5.419, 15.501], [9.398, 7.417, 19.978], [8.931, 4.997, 19.68], [9.586, 4.359, 14.974], [6.925, 9.525, 15.578], [0.582, 8.662, 19.482]]}, "run_times": ["melt and quench of 2 cells with the learned potential PET-MAD, 64 runs (164 atoms): 2,029 to 5,369 s each on 4 vCPUs (AMD EPYC, Intel Xeon).", "r²SCAN relaxation, 127 runs (164 atoms): 110 to 740 s each on 16 vCPUs (AMD EPYC, Intel Xeon).", "HSE06 single point, 4 runs (164 atoms): 589 to 679 s each on 16 vCPUs (AMD EPYC)."]}